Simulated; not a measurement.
{"formula": "Ca2LaAl", "space_group": "P4mm", "property": "plasma frequency and Fermi velocity", "method": {"name": "r²SCAN", "program": "The DFT code and BoltzTraP2 26.3.1", "known_error": "In our tests on 28 metals, its plasma frequencies missed the measured ones by 13% in the median and were mostly too high, most of all in the magnets Fe and FeSn, at 1.7 and 2.6 times the measured."}, "notes": ["BoltzTraP2 interpolated the bands from 371 irreducible k-points. The sums over the Fermi surface are at 300 K, without spin–orbit coupling. The plasma frequency is Drude's, unscreened. All electrons are taken to have one mean free path λ, which isn't calculated. Correlations that make electrons heavier are left out."], "values": {"plasma_frequency_eV": 1.56, "rms_fermi_velocity_1e5_m_per_s": 2.69, "resistivity_times_mean_free_path_1e-16_ohm_m2": 58.3, "lowest_plasma_frequency_eV": 1.52, "highest_plasma_frequency_eV": 1.58, "resistivity_times_mean_free_path_along_best_axis_1e-16_ohm_m2": 57.4, "resistivity_times_mean_free_path_along_worst_axis_1e-16_ohm_m2": 58.7}, "structure": {"cell": {"a": 3.732, "c": 9.94}, "sites": [["Ca", "1a", 0, 0, 0], ["Ca", "1b", 0.5, 0.5, 0.3084], ["La", "1a", 0, 0, 0.6216], ["Al", "1b", 0.5, 0.5, 0.8099]], "relaxed_in": "r²SCAN", "starting_structure": "a calculated one from the Alexandria database"}, "ground_state": {"method": "r²SCAN", "program": "dft", "energy_above_hull_meV_per_atom": 99, "magnetic_order": "none"}, "notes_on_the_results": {"notes": ["The plasma frequency is 1.58 eV in the ab plane and 1.52 along c, with a root mean square of 1.56. On their own k-mesh, these sums have 0.45 states per eV and atom at the Fermi level.", "The resistivity times λ is 58.7 × 10⁻¹⁶ Ω m² in the ab plane and 57.4 along c, with a harmonic mean of 58.3."]}, "run_times": {"this_property": ["r²SCAN single point with band energies, 5 runs (4 atoms, 324 k-points): from 6 s (bands at 72 k-points) to 36 s (bands at 371 k-points) on 4 vCPUs, summing to 74 s.", "BoltzTraP2, band interpolation and Boltzmann transport, 3 runs (4 atoms, 4 bands): from 4 s (72 irreducible k-points) to 4 s (371 irreducible k-points) on 4 vCPUs (AMD EPYC), summing to 12 s.", "Together these used 5.7 vCPU-minutes."]}}